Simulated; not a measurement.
{"formula": "CuFeSe4", "space_group": "P2/m", "property": "band gap", "method": {"name": "HSE06, without phonons or spin–orbit coupling", "program": "dft", "known_error": "In our tests HSE06 left no gap in two magnets that are measured to have one of about 1 eV or more."}, "notes": ["The calculation keeps the crystal's symmetry, so it could miss a gap that needs orbitals or charges to order, or atoms to pair.", "The remaining notes are on the crystal's structure and ground state.", "Without a U, r²SCAN can turn an insulating sulfide or selenide with moments into a metal, as r²SCAN did GaV₄S₈ in our tests, though most such metals had no gap in HSE06 either.", "r²SCAN can give a metal moments that are too large, or that the real one lacks, and can choose the wrong order."], "values": {"band_gap_eV": 0.0}, "structure": {"cell": {"a": 5.084, "b": 3.766, "c": 6.121, "beta": 90.21}, "sites": [["Cu", "1a", 0, 0, 0], ["Fe", "1h", 0.5, 0.5, 0.5], ["Se", "2m", 0.1902, 0, 0.6166], ["Se", "2n", 0.3173, 0.5, 0.1215]], "relaxed_in": "r²SCAN", "starting_structure": "a calculated one from the Open Quantum Materials Database"}, "ground_state": {"method": "r²SCAN", "program": "dft", "energy_above_hull_meV_per_atom": 53, "band_gap_eV": 0.0, "magnetic_order": "ferromagnetic"}, "notes_on_the_results": {"notes": ["Neither spin has a gap at the Fermi level in HSE06."]}, "run_times": {"this_property": ["HSE06 single point with band energies, 2 runs (6 atoms, 144 k-points, bands at 4 k-points, spin-polarised): 49 to 58 s each on 16 vCPUs (AMD EPYC).", "PBEsol+U single point, 2 runs (6 atoms, 24 k-points, spin-polarised): 7 to 10 s each on 4 vCPUs (Intel Xeon).", "PBEsol+U search for the lowest filling of the orbitals (6 atoms, 24 k-points, spin-polarised, light settings): 42 s on 4 vCPUs (Intel Xeon).", "Together these used 32 vCPU-minutes."]}}